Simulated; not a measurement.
{"formula": "Mg14GaSb", "space_group": "P-6m2", "property": "orbital make-up of the electronic states", "method": {"name": "r²SCAN, with Löwdin's projections of the states", "program": "our DFT code", "known_error": "In our tests on 61 crystals, our DFT code and VASP agreed within 0.05 eV on a centre and 1 point on a share nine times in ten, but another choice of orbitals often changes a share by 10 to 60% of itself, and typically moves a centre by 0.1 eV, or by 0.3 for an early metal's d and 0.7 for a metal's p."}, "notes": ["Our DFT code projects the states on free atoms' orbitals, made orthogonal by Löwdin's method, and our own script averages over energy, so counts and shares are approximate.", "A shell's centre is the mean energy of the middle 80% of its filled states, over all its element's atoms, and its marks are the means around their 10% and 90% points. Its count includes its share of the bonds, so a formally empty shell has one too.", "Energies are from the Fermi level, and states are counted down to −17 eV. A shell may have gaps between its marks, so its centre is a mean and needn't be a level. Weight in a distant band can pull a mark far out, and the centre too.", "Densities of states are of both spins, and are converged to about 5%, except beside narrow peaks and in dips. Those at the Fermi level are averaged over about 0.1 eV, so beside a steep edge they take in its tail.", "These states are calculated without spin–orbit coupling, which would split Sb 5p."], "caution": "Some of these results are doubtful; see the notes after them.", "values": {"filled_shells": {"Ga 4s": {"electrons_per_atom": 1.8, "centre_eV": -6.02, "lower_mark_eV": -7.7, "upper_mark_eV": -2.0}, "Ga 4p": {"electrons_per_atom": 3.5, "centre_eV": -2.62, "lower_mark_eV": -5.2, "upper_mark_eV": -0.6}, "Sb 5s": {"electrons_per_atom": 1.9, "centre_eV": -9.78, "lower_mark_eV": -10.4, "upper_mark_eV": -4.2}, "Sb 5p": {"electrons_per_atom": 4.7, "centre_eV": -3.47, "lower_mark_eV": -5.6, "upper_mark_eV": -1.0}}, "states_at_the_fermi_level_per_eV_per_atom": 0.35, "mean_states_per_eV_per_atom_in_ranges_from_the_fermi_level": {"−1.5 to 0 eV": 0.36, "−0.3 to 0 eV": 0.35, "0 to 0.3 eV": 0.39, "0 to 1.5 eV": 0.42}, "shares_at_the_fermi_level_percent": {"Ga 4p": 10, "Sb 5p": 4, "Ga 4s": 1, "the rest": 85}, "states_at_the_fermi_level_per_eV_per_atom_of_its_element": {"Ga 4s": 0.062, "Ga 4p": 0.53, "Sb 5s": 0.018, "Sb 5p": 0.25}}, "structure": {"cell": {"a": 6.287, "c": 10.297}, "sites": [["Mg", "2g", 0, 0, 0.2503], ["Mg", "3j", 0.8343, 0.1657, 0], ["Mg", "3k", 0.8336, 0.1664, 0.5], ["Mg", "6n", 0.4999, 0.5001, 0.2445], ["Ga", "1c", "1/3", "2/3", 0], ["Sb", "1d", "1/3", "2/3", 0.5]], "relaxed_in": "r²SCAN", "starting_structure": "a calculated one from the Materials Project"}, "ground_state": {"method": "r²SCAN", "program": "our DFT code", "energy_above_hull_meV_per_atom": 68, "magnetic_order": "none"}, "notes_on_the_results": {"notes": ["Within 1.5 eV of the Fermi level the density of states, per eV and atom and averaged over about 0.1 eV, is highest (0.46) at +1.35 eV. Within 1.5 eV of the Fermi level it is lowest (0.33) at −0.10 eV.", "The rest of the states lies in shells that aren't named, such as most elements' outer s, or in no orbital, as between the atoms. At the Fermi level it is so large that the named shells are a poor description. Most metals' empty p shells aren't projected on, so their neighbours' counts and shares take in part of that weight.", "The remaining notes are on the crystal's structure and ground state.", "Learned potentials relaxed some other structures of this formula and put them higher, and DFT didn't calculate them, so one may still be lower."]}, "run_times": {"this_property": ["Our DFT code, r²SCAN single point with density of states (16 atoms, 196 k-points, 1,008-point k-mesh for the density of states): 39 s on 16 vCPUs (Intel Xeon)."]}}